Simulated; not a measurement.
{"material": "amorphous SiO₂/largely crystalline HfO₂ with an oxide layer of 75% Zr and 25% Pm", "family": "dipole layers between amorphous silica and largely crystalline hafnia", "design": {"dopant": "Zr", "codopant": "Pm", "share": 25}, "added_cations_1e14_per_cm2": {"Pm": 1.81, "Zr": 5.44}, "method": "Learned potentials made this structure. NEP89 quenched the two films, and PET-MAD relaxed them, and then, with every mass set to 25 u, melted the middle of the stack at 5000 K, held it at 3200 K for 4.5 ps, cooled it to 1400 K in 9 ps and then to 100 K, and relaxed it. r²SCAN in our DFT code at 500 eV (PAW, Γ point, dipole correction) then relaxed it for up to 12 steps, towards 0.12 eV/Å. Atoms tagged 0 stayed where the potentials put them, and those tagged 2 moved as one body. The undoped stacks' and crystalline oxides' values were calculated beforehand in our DFT code, with the same PAW files. A threshold shift is the vacuum step of a blank, which is the same stack with a layer of HfO₂, less this stack's. The learned potential is poor for open 4f shells, so it melted La in place of Pm, and only the DFT relaxation tells the two apart. There Pm is trivalent, with its 4f electrons held in the core, so their levels are left out of the gap.", "check_against_measurements": "This method missed its check: for six elements, differences between mean shifts were 0.32 V off, where 0.25 was allowed and predicting no change gives 0.44. That supports a large change's direction, and not its size. The other quantities are unchecked. No measured shift was compared for Pm. No measured shift was compared for Zr.", "limits": "There is no silicon channel, gate metal or fixed charge, and the layer was put at the interface by hand. The potentials have no explicit long-range electrostatics. PET-MAD's energies favour large dipoles more than r²SCAN's do, so it probably exaggerates differences between layers. The slab's free faces can set its gap. The melt's height is fixed by an assumed volume for each oxide, which the added thickness mostly repeats.", "note": "This is one small glass. Its step scatters from glass to glass by 0.6 to 1.2 V, depending on the layer, so only the mean of many is a prediction. A state's shares are as our DFT code divides it among the atoms, and another division would give other shares.", "caution": "Some of these results are doubtful; see the notes after them.", "zero_of_the_shifts": "The blank only adds HfO₂ to HfO₂, which should shift nothing, yet its vacuum step lies 0.26 ± 0.05 V from that of the stack with no layer, for an unknown cause. So the zero of these shifts is unsure by about that much, and those from the blank were mostly more negative than the measured ones. This layer's mean shift is negative from the blank and positive from the stack with no layer, so the calculation doesn't show which way it moves a threshold.", "threshold_shift_of_all_cells_V": {"mean": -0.224, "standard_error": 0.069, "cells": 126, "mean_from_the_stack_with_no_layer": 0.037}, "r2SCAN": {"vacuum_step_hafnia_less_silica_eV": -1.278, "slab_gap_eV": 4.366, "highest_filled_state_shares": {"O": 0.96, "Si": 0.0, "Hf": 0.03, "Zr": 0.01, "Pm": 0.0}, "lowest_empty_state_shares": {"O": 0.41, "Si": 0.0, "Hf": 0.57, "Zr": 0.01, "Pm": 0.0}, "threshold_shift_V": -0.382, "largest_force_left_eV_per_angstrom": 0.095, "dopants": {"Pm": {"effective_coordination_number": 6.61, "oxygen_bond_angstrom": 2.424, "share_of_its_oxygens_on_Si": 0.17, "share_of_its_oxygens_on_Hf": 0.75}, "Zr": {"effective_coordination_number": 4.92, "oxygen_bond_angstrom": 2.051, "share_of_its_oxygens_on_Si": 0.22, "share_of_its_oxygens_on_Hf": 0.57}}, "Si_O_Si_bridges": 44, "oxygens_on_one_Si": 8, "O_O_bonds": 0}, "structure_from_the_learned_potentials": {"cell_angstrom": [10.5, 10.5, 29.0], "elements": "O O O O O O Si O O O O Si O Si O O O O O O Si Si O O O Si O O Si Si O O Si O O O Si Si O O O Si O Si O Si O O O O O Si Si Si O O Si Si O Si O Si O Si O O O Si O O O Si O Hf Hf O O Hf O Hf Hf O O Hf O O Hf O O O O O Hf Hf Hf O O O O O O Hf O Hf O O O Hf O Hf O Hf Hf Hf O O Hf O O O O O O Hf O O O O O O O O Hf O O O Hf Hf O O Hf Hf O O Zr O Pm O Zr O Zr O O O O Zr O O O Zr O O O O Zr O Pm", "tags": "01110010100100101010101110010100001011001011010001100111001001001101110112221122112222222111111122212222122211122111112121111222112112212122211111111111111111111111111", "positions_angstrom": [[5.513, 0.102, 5.393], [9.759, 0.828, 9.845], [3.169, 0.602, 15.273], [6.247, 7.163, 10.18], [1.048, 9.253, 6.156], [4.401, 6.578, 8.281], [4.321, 3.559, 9.487], [0.268, 1.223, 5.352], [5.852, 1.09, 12.378], [9.171, 1.807, 7.338], [7.974, 6.078, 5.224], [4.598, 2.056, 12.053], [6.774, 4.021, 6.202], [9.333, 6.546, 7.965], [8.242, 0.048, 11.838], [2.059, 8.61, 8.47], [1.296, 7.643, 10.763], [5.366, 3.629, 8.283], [9.624, 6.53, 9.606], [2.837, 3.448, 8.843], [5.069, 7.694, 9.217], [8.251, 4.642, 6.002], [4.516, 4.831, 10.476], [7.888, 7.393, 12.278], [3.657, 7.797, 16.997], [6.03, 10.327, 8.407], [4.247, 4.987, 6.239], [6.401, 0.122, 9.947], [10.263, 1.562, 8.49], [2.336, 8.666, 10.046], [8.074, 7.434, 7.41], [4.642, 2.486, 5.984], [9.298, 1.867, 5.718], [9.106, 3.44, 5.28], [0.449, 0.594, 12.243], [2.879, 0.58, 5.892], [6.64, 10.416, 11.554], [4.463, 5.033, 12.08], [4.71, 0.629, 7.866], [7.489, 8.835, 5.297], [1.623, 2.403, 10.84], [4.408, 0.924, 6.276], [2.975, 5.292, 12.556], [1.888, 0.968, 11.526], [7.22, 0.104, 7.353], [4.02, 4.473, 16.571], [5.75, 8.758, 8.17], [9.016, 5.047, 7.391], [2.831, 7.26, 6.336], [3.184, 1.309, 12.495], [2.226, 10.189, 10.603], [1.318, 0.357, 6.272], [1.547, 7.996, 7.062], [1.458, 3.537, 9.694], [5.274, 9.599, 15.815], [1.195, 5.018, 10.252], [7.268, 7.373, 5.977], [4.265, 6.544, 6.659], [5.983, 9.011, 12.041], [5.257, 3.793, 6.671], [1.049, 0.831, 7.809], [6.387, 7.432, 11.773], [5.643, 7.14, 6.017], [7.098, 10.354, 5.741], [4.542, 2.269, 10.451], [3.903, 8.259, 10.21], [0.276, 7.023, 7.345], [9.516, 0.999, 11.463], [5.465, 6.261, 12.51], [0.199, 3.088, 8.829], [8.124, 0.929, 5.08], [0.332, 6.314, 10.734], [10.46, 2.144, 18.573], [0.427, 1.928, 23.49], [0.428, 7.182, 23.488], [5.68, 3.081, 23.911], [2.178, 7.083, 19.441], [7.402, 0.222, 19.43], [9.182, 8.332, 23.913], [9.179, 9.768, 22.384], [0.508, 0.629, 19.78], [2.301, 9.874, 20.224], [2.173, 8.33, 23.914], [7.427, 7.184, 23.493], [7.427, 0.678, 21.903], [3.927, 0.678, 21.901], [2.178, 4.517, 22.391], [5.678, 8.332, 23.92], [9.178, 5.89, 23.861], [5.702, 4.526, 20.191], [5.635, 10.093, 20.347], [1.884, 2.859, 16.749], [9.341, 5.753, 16.841], [3.951, 5.74, 19.764], [7.434, 7.296, 20.043], [7.847, 2.143, 19.0], [7.431, 3.404, 22.096], [3.928, 5.93, 21.906], [0.431, 5.921, 21.908], [2.653, 7.675, 14.098], [0.429, 3.395, 22.099], [3.927, 7.18, 23.492], [5.675, 0.64, 23.858], [2.177, 9.765, 22.383], [8.477, 0.03, 17.503], [0.428, 8.645, 22.09], [2.18, 5.888, 23.862], [5.679, 4.521, 22.387], [0.308, 5.026, 18.166], [3.974, 0.666, 19.724], [2.949, 5.146, 15.566], [5.677, 9.769, 22.389], [9.182, 4.519, 22.39], [7.574, 4.081, 19.298], [2.028, 4.691, 20.28], [1.522, 9.019, 16.328], [3.292, 9.0, 15.412], [5.272, 7.108, 19.432], [2.176, 3.077, 23.919], [5.431, 1.344, 18.468], [3.928, 3.403, 22.102], [10.433, 0.867, 15.894], [9.385, 8.556, 14.826], [5.018, 1.028, 16.527], [2.33, 1.923, 19.713], [9.177, 0.638, 23.857], [3.929, 8.652, 22.104], [0.427, 0.671, 21.905], [9.202, 4.616, 20.297], [9.174, 10.325, 20.307], [7.427, 5.931, 21.909], [7.235, 8.777, 18.795], [0.325, 6.207, 19.84], [9.178, 3.08, 23.916], [5.676, 5.89, 23.861], [3.546, 10.309, 17.942], [7.428, 1.934, 23.486], [1.565, 3.443, 18.601], [7.427, 8.652, 22.102], [2.176, 0.635, 23.855], [3.927, 1.93, 23.487], [2.299, 8.761, 18.284], [9.364, 7.428, 20.296], [7.676, 6.041, 18.522], [8.922, 6.866, 13.869], [8.125, 4.915, 13.434], [6.753, 3.981, 15.08], [6.863, 1.745, 16.072], [8.803, 1.935, 16.896], [7.82, 6.385, 15.607], [1.889, 5.852, 14.11], [3.47, 4.511, 18.131], [1.189, 3.393, 13.919], [4.495, 3.001, 16.029], [9.221, 2.513, 11.905], [9.974, 9.334, 16.572], [5.393, 5.34, 16.536], [9.903, 7.483, 17.519], [9.034, 2.957, 15.016], [9.743, 3.766, 13.372], [10.409, 5.723, 15.01], [4.914, 3.537, 12.744], [8.242, 3.98, 17.292], [0.523, 9.724, 18.435], [1.554, 1.842, 15.191], [10.468, 6.004, 12.335], [6.031, 7.606, 17.052]]}, "structure_after_r2SCAN": {"cell_angstrom": [10.5, 10.5, 29.0], "elements": "O O O O O O Si O O O O Si O Si O O O O O O Si Si O O O Si O O Si Si O O Si O O O Si Si O O O Si O Si O Si O O O O O Si Si Si O O Si Si O Si O Si O Si O O O Si O O O Si O Hf Hf O O Hf O Hf Hf O O Hf O O Hf O O O O O Hf Hf Hf O O O O O O Hf O Hf O O O Hf O Hf O Hf Hf Hf O O Hf O O O O O O Hf O O O O O O O O Hf O O O Hf Hf O O Hf Hf O O Zr O Pm O Zr O Zr O O O O Zr O O O Zr O O O O Zr O Pm", "tags": "01110010100100101010101110010100001011001011010001100111001001001101110112221122112222222111111122212222122211122111112121111222112112212122211111111111111111111111111", "positions_angstrom": [[5.513, 0.102, 5.393], [9.776, 0.783, 9.821], [3.24, 0.501, 15.076], [6.235, 7.143, 10.145], [1.048, 9.253, 6.156], [4.401, 6.578, 8.281], [4.324, 3.552, 9.483], [0.268, 1.223, 5.352], [5.843, 1.06, 12.371], [9.171, 1.807, 7.338], [7.974, 6.078, 5.224], [4.613, 2.052, 12.037], [6.774, 4.021, 6.202], [9.333, 6.546, 7.965], [8.25, 0.03, 11.829], [2.059, 8.61, 8.47], [1.287, 7.655, 10.754], [5.366, 3.629, 8.283], [9.614, 6.536, 9.595], [2.837, 3.448, 8.843], [5.058, 7.701, 9.208], [8.251, 4.642, 6.002], [4.554, 4.824, 10.453], [7.903, 7.354, 12.163], [3.665, 7.698, 16.819], [6.03, 10.327, 8.407], [4.247, 4.987, 6.239], [6.406, 0.116, 9.946], [10.263, 1.562, 8.49], [2.336, 8.673, 10.044], [8.074, 7.434, 7.41], [4.642, 2.486, 5.984], [9.298, 1.867, 5.718], [9.106, 3.44, 5.28], [0.45, 0.612, 12.23], [2.879, 0.58, 5.892], [6.648, 10.396, 11.548], [4.487, 5.013, 12.056], [4.71, 0.629, 7.866], [7.489, 8.835, 5.297], [1.606, 2.417, 10.817], [4.408, 0.924, 6.276], [2.976, 5.206, 12.484], [1.883, 0.988, 11.496], [7.22, 0.104, 7.353], [4.04, 4.39, 16.369], [5.75, 8.758, 8.17], [9.016, 5.047, 7.391], [2.831, 7.26, 6.336], [3.173, 1.345, 12.468], [2.225, 10.198, 10.593], [1.318, 0.357, 6.272], [1.547, 7.996, 7.062], [1.452, 3.549, 9.671], [5.335, 9.471, 15.695], [1.21, 5.047, 10.183], [7.268, 7.373, 5.977], [4.265, 6.544, 6.659], [5.994, 8.987, 12.028], [5.257, 3.793, 6.671], [1.049, 0.831, 7.809], [6.384, 7.411, 11.731], [5.643, 7.14, 6.017], [7.098, 10.354, 5.741], [4.548, 2.257, 10.437], [3.901, 8.269, 10.208], [0.276, 7.023, 7.345], [9.514, 0.983, 11.431], [5.454, 6.265, 12.487], [0.186, 3.09, 8.823], [8.124, 0.929, 5.08], [0.337, 6.32, 10.693], [10.463, 2.08, 18.337], [0.426, 1.866, 23.252], [0.427, 7.12, 23.25], [5.679, 3.019, 23.673], [2.188, 7.009, 19.238], [7.404, 0.14, 19.196], [9.181, 8.27, 23.675], [9.178, 9.705, 22.146], [0.512, 0.576, 19.557], [2.316, 9.807, 19.997], [2.172, 8.268, 23.676], [7.426, 7.122, 23.255], [7.426, 0.616, 21.665], [3.926, 0.616, 21.663], [2.177, 4.454, 22.153], [5.677, 8.27, 23.682], [9.177, 5.828, 23.624], [5.702, 4.458, 19.964], [5.633, 10.017, 20.108], [1.985, 2.7, 16.558], [9.307, 5.724, 16.71], [3.936, 5.672, 19.535], [7.45, 7.227, 19.832], [7.866, 2.064, 18.783], [7.43, 3.342, 21.859], [3.927, 5.867, 21.668], [0.43, 5.859, 21.67], [2.648, 7.582, 13.942], [0.428, 3.333, 21.861], [3.926, 7.118, 23.254], [5.674, 0.578, 23.62], [2.176, 9.703, 22.145], [8.495, -0.058, 17.292], [0.427, 8.583, 21.852], [2.18, 5.826, 23.625], [5.678, 4.459, 22.149], [0.29, 4.908, 17.947], [3.982, 0.612, 19.499], [2.905, 5.062, 15.446], [5.676, 9.707, 22.151], [9.181, 4.457, 22.152], [7.554, 3.996, 19.084], [2.016, 4.618, 20.044], [1.568, 8.978, 16.126], [3.341, 8.899, 15.233], [5.263, 7.024, 19.176], [2.175, 3.015, 23.681], [5.435, 1.308, 18.26], [3.927, 3.341, 21.864], [10.473, 0.788, 15.724], [9.476, 8.478, 14.668], [5.042, 0.928, 16.318], [2.323, 1.853, 19.498], [9.176, 0.576, 23.619], [3.928, 8.59, 21.866], [0.426, 0.609, 21.667], [9.185, 4.545, 20.06], [9.174, 10.254, 20.068], [7.426, 5.868, 21.671], [7.236, 8.686, 18.556], [0.327, 6.146, 19.584], [9.177, 3.018, 23.678], [5.675, 5.828, 23.623], [3.574, 10.229, 17.728], [7.427, 1.872, 23.248], [1.578, 3.359, 18.366], [7.426, 8.59, 21.864], [2.176, 0.573, 23.617], [3.926, 1.868, 23.249], [2.317, 8.691, 18.084], [9.359, 7.354, 20.104], [7.676, 5.975, 18.301], [8.891, 6.812, 13.766], [8.069, 4.861, 13.372], [6.784, 3.887, 15.042], [6.877, 1.654, 15.868], [8.82, 1.849, 16.708], [7.792, 6.426, 15.509], [1.85, 5.777, 13.999], [3.509, 4.406, 17.933], [1.156, 3.341, 13.813], [4.566, 2.944, 15.808], [9.197, 2.51, 11.786], [10.022, 9.277, 16.402], [5.394, 5.286, 16.312], [10.055, 7.384, 17.416], [9.013, 2.844, 14.855], [9.707, 3.739, 13.276], [10.344, 5.613, 14.88], [4.965, 3.528, 12.722], [8.184, 3.91, 17.064], [0.554, 9.685, 18.222], [1.599, 1.731, 14.984], [10.457, 5.968, 12.268], [5.997, 7.496, 16.912]]}, "notes_on_the_results": {"known_limit": "Where our DFT code holds a lanthanide's 4f shell in the core, it uses pslibrary's PAW files with an added f projector. That projector was set by agreement with VASP, so a repeat in VASP isn't wholly independent. "}, "run_times": ["melt and quench of 2 cells with the learned potential PET-MAD, 64 runs (167 atoms): 2,367 to 5,759 s each on 4 vCPUs (AMD EPYC, Intel Xeon).", "r²SCAN relaxation in our DFT code, 127 runs (167 atoms): 127 to 958 s each on 16 vCPUs (AMD EPYC, Intel Xeon).", "HSE06 single point in our DFT code, 4 runs (167 atoms): 510 to 1,216 s each on 16 vCPUs (AMD EPYC, Intel Xeon)."]}